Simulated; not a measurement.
{"material": "amorphous SiO₂/largely crystalline HfO₂ with an oxide layer of 75% Ta and 25% Ce", "family": "dipole layers between amorphous silica and largely crystalline hafnia", "design": {"dopant": "Ce", "codopant": "Ta", "share": 75}, "added_cations_1e14_per_cm2": {"Ce": 1.81, "Ta": 5.44}, "method": "Learned potentials made this structure. NEP89 quenched the two films, and PET-MAD relaxed them, and then, with every mass set to 25 u, melted the middle of the stack at 5000 K, held it at 3200 K for 4.5 ps, cooled it to 1400 K in 9 ps and then to 100 K, and relaxed it. r²SCAN at 500 eV (PAW, Γ point, dipole correction) then relaxed it for up to 12 steps, towards 0.12 eV/Å. Atoms tagged 0 stayed where the potentials put them, and those tagged 2 moved as one body. The undoped stacks' and crystalline oxides' values were calculated beforehand in the DFT code, with the same PAW files. A threshold shift is the vacuum step of a blank, which is the same stack with a layer of HfO₂, less this stack's.", "check_against_measurements": "This method missed its check: for six elements, differences between mean shifts were 0.32 V off, where 0.25 was allowed and predicting no change gives 0.44. That supports a large change's direction, and not its size. The other quantities are unchecked. No measured shift was compared for Ce.", "limits": "There is no silicon channel, gate metal or fixed charge, and the layer was put at the interface by hand. The potentials have no explicit long-range electrostatics. PET-MAD's energies favour large dipoles more than r²SCAN's do, so it probably exaggerates differences between layers. The slab's free faces can set its gap. The melt's height is fixed by an assumed volume for each oxide, which the added thickness mostly repeats.", "note": "This is one small glass. Its step scatters from glass to glass by 0.6 to 1.2 V, depending on the layer, so only the mean of many is a prediction. A state's shares are as the DFT code divides it among the atoms, and another division would give other shares.", "zero_of_the_shifts": "The blank only adds HfO₂ to HfO₂, which should shift nothing, yet its vacuum step lies 0.26 ± 0.05 V from that of the stack with no layer, for an unknown cause. So the zero of these shifts is unsure by about that much, and those from the blank were mostly more negative than the measured ones.", "threshold_shift_of_all_cells_V": {"mean": -0.377, "standard_error": 0.063, "cells": 125, "mean_from_the_stack_with_no_layer": -0.113}, "r2SCAN": {"vacuum_step_hafnia_less_silica_eV": -1.63, "slab_gap_eV": 1.433, "highest_filled_state_shares": {"Si": 0.0, "O": 0.95, "Hf": 0.04, "Ta": 0.0, "Ce": 0.0}, "lowest_empty_state_shares": {"Si": 0.0, "O": 0.03, "Hf": 0.0, "Ta": 0.0, "Ce": 0.96}, "threshold_shift_V": -0.392, "largest_force_left_eV_per_angstrom": 0.095, "dopants": {"Ce": {"effective_coordination_number": 5.59, "oxygen_bond_angstrom": 2.283, "share_of_its_oxygens_on_Si": 0.36, "share_of_its_oxygens_on_Hf": 0.43}, "Ta": {"effective_coordination_number": 5.45, "oxygen_bond_angstrom": 1.979, "share_of_its_oxygens_on_Si": 0.32, "share_of_its_oxygens_on_Hf": 0.46}}, "Si_O_Si_bridges": 41, "oxygens_on_one_Si": 14, "O_O_bonds": 0}, "structure_from_the_learned_potentials": {"cell_angstrom": [10.5, 10.5, 30.0], "elements": "Si O Si O Si O Si Si O O O Si O Si O O O Si O O O O Si O Si O O O O Si O O O O O O Si Si Si Si Si O O O O O Si O O O O O O O O O Si O O O Si Si O O O Si O Si O O Si Si O O Hf Hf O O Hf O Hf O O O O Hf Hf O Hf O Hf O O Hf O O O O O Hf O Hf O O O O Hf O O O O Hf O O Hf O O Hf Hf O O Hf O Hf Hf O Hf O O O Hf O O O Hf O O O O O O Hf Hf O O O Ta O O Ta O O O O O O O O Ta O O Ta Ce O Ce O O Ta O Ta O", "tags": "010100001111110111111101100110010010111010000111100000100001010011010010121221122121122112221112211121211111221211112211122212121221221222121222111111111111111111111111111", "positions_angstrom": [[3.743, 9.258, 7.459], [5.663, 2.839, 11.11], [0.996, 9.025, 6.618], [3.654, 1.277, 10.8], [5.669, 6.847, 7.625], [3.729, 0.395, 7.673], [1.188, 6.043, 6.298], [9.689, 3.949, 6.067], [5.602, 7.786, 13.002], [2.711, 7.522, 12.619], [1.711, 5.065, 15.08], [8.701, 1.396, 9.537], [1.328, 7.515, 10.42], [1.625, 3.894, 10.877], [6.398, 7.084, 9.05], [0.766, 0.947, 17.381], [1.315, 2.339, 11.364], [0.57, 10.131, 16.408], [0.383, 4.357, 9.931], [9.148, 0.257, 10.582], [2.886, 2.189, 15.214], [9.961, 9.467, 12.77], [3.985, 4.706, 6.42], [8.62, 1.132, 13.112], [2.202, 0.935, 11.414], [5.349, 4.508, 5.494], [6.988, 3.467, 7.327], [8.359, 2.68, 10.526], [9.168, 3.046, 18.927], [10.188, 5.199, 8.732], [9.614, 4.097, 7.694], [7.381, 9.546, 12.033], [8.946, 6.193, 9.017], [3.477, 3.138, 6.658], [1.735, 5.153, 11.894], [4.702, 2.614, 8.74], [7.111, 3.563, 11.126], [7.126, 8.019, 12.522], [4.304, 2.66, 10.276], [4.295, 1.884, 7.355], [6.451, 3.984, 14.11], [2.595, 9.152, 6.31], [4.532, 5.652, 7.67], [8.241, 4.316, 5.361], [0.747, 9.041, 8.228], [3.151, 3.808, 10.323], [1.494, 6.766, 11.878], [7.674, 7.08, 11.302], [0.097, 6.903, 12.712], [8.18, 1.117, 6.323], [0.695, 7.567, 5.951], [9.844, 1.242, 8.333], [0.072, 10.287, 6.129], [0.232, 5.026, 5.48], [1.667, 10.158, 10.546], [2.716, 5.594, 5.894], [6.854, 4.629, 6.176], [5.634, 1.477, 6.543], [7.288, 1.22, 8.734], [7.217, 4.075, 12.671], [9.772, 1.103, 6.681], [8.777, 10.366, 12.105], [5.046, 8.304, 7.122], [3.22, 8.6, 8.852], [7.021, 4.835, 10.157], [7.55, 6.324, 9.891], [6.85, 6.189, 6.686], [1.73, 8.841, 9.544], [0.929, 5.877, 7.909], [10.278, 2.436, 5.883], [2.914, 0.709, 14.538], [7.044, 1.832, 7.238], [6.014, 10.011, 18.346], [3.01, 3.02, 22.626], [5.238, 1.183, 19.198], [1.762, 6.512, 24.212], [5.865, 4.767, 24.636], [9.496, 4.619, 20.868], [2.713, 10.015, 20.555], [0.615, 4.763, 24.639], [1.762, 3.014, 24.212], [4.186, 1.182, 21.001], [8.26, 3.014, 22.626], [6.523, 2.863, 18.823], [9.428, 6.436, 19.142], [9.674, 8.262, 23.108], [7.012, 3.015, 24.213], [5.476, 8.327, 16.207], [2.622, 3.114, 20.568], [0.618, 8.263, 24.633], [4.424, 8.266, 23.108], [5.539, 10.016, 22.823], [6.838, 4.759, 20.57], [5.315, 4.588, 19.075], [1.592, 1.411, 20.9], [0.617, 1.265, 24.635], [8.259, 6.518, 22.626], [9.316, 1.377, 21.013], [9.766, 10.059, 15.395], [5.826, 6.296, 16.499], [3.058, 4.768, 24.584], [7.985, 6.468, 20.546], [0.288, 6.511, 22.823], [4.347, 6.322, 18.78], [4.093, 8.38, 21.004], [4.023, 6.22, 15.398], [7.865, 9.78, 20.477], [0.888, 9.984, 19.761], [0.29, 3.015, 22.822], [3.008, 10.014, 22.625], [4.653, 1.28, 16.994], [9.675, 4.763, 23.109], [1.662, 4.999, 20.278], [7.354, 1.066, 16.792], [2.691, 1.886, 17.421], [6.957, 10.153, 14.88], [8.309, 1.268, 24.584], [1.761, 10.013, 24.209], [0.07, 8.24, 19.158], [1.179, 2.944, 18.995], [3.258, 0.338, 18.804], [9.675, 1.265, 23.108], [5.866, 1.265, 24.638], [7.01, 6.516, 24.211], [7.88, 2.914, 20.516], [3.059, 8.265, 24.583], [3.229, 6.625, 20.418], [3.058, 1.266, 24.578], [9.391, 8.25, 20.994], [8.306, 4.766, 24.581], [4.424, 4.766, 23.109], [6.836, 1.07, 20.546], [8.31, 8.265, 24.584], [8.258, 10.016, 22.627], [0.048, 1.221, 19.447], [5.538, 3.015, 22.824], [3.009, 6.515, 22.626], [5.867, 8.268, 24.635], [9.519, 6.748, 15.59], [0.286, 10.014, 22.822], [9.107, 10.002, 18.987], [4.426, 1.265, 23.107], [7.012, 10.015, 24.213], [5.538, 6.517, 22.821], [0.541, 8.79, 17.28], [4.168, 4.707, 20.935], [9.986, 8.028, 14.069], [2.556, 3.809, 17.062], [4.3, 10.371, 14.763], [0.088, 4.754, 19.104], [6.871, 5.231, 15.124], [4.955, 4.427, 16.856], [1.234, 7.705, 15.025], [1.908, 10.312, 15.474], [1.142, 6.346, 18.081], [2.415, 0.572, 12.998], [1.747, 7.891, 20.194], [8.13, 7.737, 13.772], [5.813, 10.31, 16.453], [9.384, 2.328, 15.901], [10.095, 4.676, 17.175], [8.306, 1.004, 15.016], [3.9, 8.112, 14.222], [6.92, 5.556, 18.018], [8.005, 3.495, 16.945], [6.901, 8.057, 20.303], [7.068, 2.677, 14.857], [0.682, 6.192, 16.218], [4.818, 3.884, 14.101], [3.475, 4.308, 15.503], [3.919, 2.912, 19.01]]}, "structure_after_r2SCAN": {"cell_angstrom": [10.5, 10.5, 30.0], "elements": "Si O Si O Si O Si Si O O O Si O Si O O O Si O O O O Si O Si O O O O Si O O O O O O Si Si Si Si Si O O O O O Si O O O O O O O O O Si O O O Si Si O O O Si O Si O O Si Si O O Hf Hf O O Hf O Hf O O O O Hf Hf O Hf O Hf O O Hf O O O O O Hf O Hf O O O O Hf O O O O Hf O O Hf O O Hf Hf O O Hf O Hf Hf O Hf O O O Hf O O O Hf O O O O O O Hf Hf O O O Ta O O Ta O O O O O O O O Ta O O Ta Ce O Ce O O Ta O Ta O", "tags": "010100001111110111111101100110010010111010000111100000100001010011010010121221122121122112221112211121211111221211112211122212121221221222121222111111111111111111111111111", "positions_angstrom": [[3.743, 9.258, 7.459], [5.702, 2.807, 11.105], [0.996, 9.025, 6.618], [3.694, 1.232, 10.793], [5.669, 6.847, 7.625], [3.729, 0.395, 7.673], [1.188, 6.043, 6.298], [9.689, 3.949, 6.067], [5.662, 7.621, 13.029], [2.806, 7.447, 12.484], [1.876, 5.073, 15.097], [8.701, 1.381, 9.52], [1.347, 7.453, 10.349], [1.637, 3.835, 10.853], [6.398, 7.084, 9.05], [0.977, 0.687, 17.21], [1.342, 2.276, 11.348], [0.849, 9.862, 16.251], [0.402, 4.33, 9.912], [9.079, 0.177, 10.513], [3.104, 2.025, 15.086], [9.944, 9.364, 12.633], [3.985, 4.706, 6.42], [8.671, 1.064, 13.023], [2.236, 0.879, 11.382], [5.349, 4.508, 5.494], [6.988, 3.467, 7.327], [8.401, 2.662, 10.516], [9.328, 2.9, 18.729], [10.188, 5.199, 8.732], [9.614, 4.097, 7.694], [7.346, 9.464, 12.041], [8.946, 6.193, 9.017], [3.477, 3.138, 6.658], [1.773, 5.089, 11.871], [4.702, 2.614, 8.74], [7.145, 3.547, 11.093], [7.165, 7.921, 12.521], [4.335, 2.624, 10.281], [4.295, 1.884, 7.355], [6.584, 3.935, 14.08], [2.595, 9.152, 6.31], [4.532, 5.652, 7.67], [8.241, 4.316, 5.361], [0.747, 9.041, 8.228], [3.17, 3.754, 10.327], [1.553, 6.697, 11.79], [7.696, 7.013, 11.286], [0.15, 6.84, 12.6], [8.18, 1.117, 6.323], [0.695, 7.567, 5.951], [9.844, 1.242, 8.333], [0.072, 10.287, 6.129], [0.232, 5.026, 5.48], [1.668, 10.118, 10.525], [2.716, 5.594, 5.894], [6.854, 4.629, 6.176], [5.634, 1.477, 6.543], [7.288, 1.22, 8.734], [7.297, 4.089, 12.624], [9.772, 1.103, 6.681], [8.746, 10.28, 12.033], [5.046, 8.304, 7.122], [3.22, 8.6, 8.852], [7.017, 4.797, 10.097], [7.544, 6.293, 9.865], [6.85, 6.189, 6.686], [1.733, 8.812, 9.524], [0.929, 5.877, 7.909], [10.278, 2.436, 5.883], [3.163, 0.554, 14.406], [7.044, 1.832, 7.238], [6.364, 9.886, 18.222], [3.131, 2.8, 22.422], [5.428, 1.0, 19.048], [1.882, 6.292, 24.009], [5.985, 4.547, 24.432], [9.623, 4.409, 20.684], [2.889, 9.792, 20.359], [0.736, 4.543, 24.435], [1.883, 2.795, 24.008], [4.319, 0.979, 20.81], [8.38, 2.794, 22.423], [6.675, 2.69, 18.669], [9.579, 6.234, 18.982], [9.794, 8.042, 22.904], [7.132, 2.795, 24.009], [5.599, 8.237, 16.171], [2.748, 2.866, 20.387], [0.738, 8.043, 24.429], [4.545, 8.047, 22.904], [5.66, 9.796, 22.619], [6.965, 4.529, 20.46], [5.459, 4.361, 18.96], [1.731, 1.15, 20.703], [0.738, 1.045, 24.432], [8.379, 6.298, 22.422], [9.463, 1.158, 20.79], [10.056, 9.924, 15.232], [5.886, 6.222, 16.571], [3.179, 4.548, 24.381], [8.088, 6.249, 20.324], [0.408, 6.291, 22.619], [4.542, 6.155, 18.564], [4.236, 8.143, 20.777], [4.156, 6.135, 15.408], [7.993, 9.578, 20.237], [1.157, 9.767, 19.394], [0.41, 2.795, 22.618], [3.129, 9.794, 22.421], [4.9, 1.104, 16.831], [9.795, 4.543, 22.906], [1.8, 4.761, 20.151], [7.601, 1.038, 16.666], [2.901, 1.634, 17.246], [7.281, 9.97, 14.86], [8.43, 1.048, 24.38], [1.881, 9.793, 24.006], [0.236, 8.022, 19.063], [1.314, 2.728, 18.838], [3.513, 0.087, 18.605], [9.795, 1.045, 22.905], [5.987, 1.045, 24.434], [7.131, 6.296, 24.008], [8.042, 2.714, 20.331], [3.18, 8.045, 24.379], [3.324, 6.417, 20.21], [3.179, 1.047, 24.374], [9.503, 8.063, 20.789], [8.426, 4.546, 24.377], [4.545, 4.546, 22.905], [6.984, 0.887, 20.408], [8.43, 8.046, 24.381], [8.379, 9.796, 22.423], [0.218, 0.98, 19.253], [5.659, 2.795, 22.62], [3.13, 6.295, 22.422], [5.988, 8.048, 24.431], [9.684, 6.724, 15.529], [0.406, 9.794, 22.619], [9.306, 9.771, 18.789], [4.547, 1.045, 22.903], [7.133, 9.795, 24.01], [5.658, 6.297, 22.617], [0.77, 8.462, 17.078], [4.284, 4.518, 20.724], [10.056, 7.966, 13.957], [2.681, 3.56, 16.934], [4.572, 10.241, 14.527], [0.244, 4.552, 18.964], [6.979, 5.134, 15.156], [5.081, 4.274, 16.782], [1.39, 7.661, 14.808], [2.277, 10.084, 15.436], [1.371, 6.191, 18.071], [2.469, 0.441, 12.947], [1.82, 7.694, 20.231], [8.205, 7.619, 13.735], [6.073, 10.155, 16.323], [9.657, 2.251, 15.75], [10.288, 4.624, 17.035], [8.562, 0.944, 14.939], [3.916, 7.977, 14.162], [7.099, 5.399, 17.981], [8.219, 3.448, 16.785], [7.034, 7.852, 20.079], [7.279, 2.618, 14.767], [0.859, 6.259, 16.184], [4.957, 3.807, 14.053], [3.61, 4.199, 15.457], [4.065, 2.684, 18.844]]}, "run_times": ["melt and quench of 2 cells with the learned potential PET-MAD, 64 runs (171 atoms): 2,213 to 5,624 s each on 4 vCPUs (AMD EPYC, Intel Xeon).", "r²SCAN relaxation, 128 runs (171 atoms): 453 to 12,162 s each on 16 vCPUs (AMD EPYC, Intel Xeon).", "HSE06 single point, 4 runs (171 atoms): 829 to 1,451 s each on 16 vCPUs (Intel Xeon)."]}